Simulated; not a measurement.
{"property": "binding of a point defect to a dislocation", "host": "GaN", "host_structure": "wurtzite", "dislocation": "threading edge (a-type) dislocation", "burgers_vector": "1/3⟨11-20⟩, 3.18 Å long", "line": "[0001]", "glide_plane": "{1-100}", "form": "5/7 ring (rings as seen along the line)", "defect": "H in place of N", "series": ["Substitutes for N, and its vacancy, at the threading edge (a-type) dislocation (5/7 ring) in GaN, by defect", "H in place of N at the dislocations of GaN, by dislocation"], "definition": "The defect's energy in the perfect crystal less that at its best place found at the core, each over the same cell without it, so that a positive value means attraction. The defect is defined by the atoms added and removed, and may take any shape. The main value has the Fermi level 51% of the way up each method's own gap, which is about as near to the middle as the clean cores stay neutral in HSE06, and on each side the charge that HSE06 makes stable there, among those found. The cores' own bands keep their filling.", "cell": "A periodic cell of 680 atoms, 10.4 Å long along the line, has two straight dislocations of opposite sign. Each lies 17 Å from the nearest other, and the cell was strained to cancel its mean stress, except along the line. One dislocation takes the defect.", "method": "Plane-wave PAW DFT in our DFT code, at 0 K, with no vibrations or spin–orbit coupling. Every run has a cutoff of 330 eV (the middle of its fade, and below the program's default for many elements) and Gaussian smearing of 0.01 eV. r²SCAN relaxed the structures, at its own lattice. The values in HSE06 and a dielectric-dependent r²SCAN hybrid (18.4% exact exchange, which is 1/ε∞ in r²SCAN) are single points on those. Each supercell's energy follows our DFT code's search for lower electronic states, magnetic ones included. The reference is a perfect supercell of 672 atoms with the same length along the line. Forces are under 0.02 eV/Å, at the k-point (¼, ¼, ¼). Charged cells have Kumagai and Oba's correction, with r²SCAN's static permittivity (a mean of 9.9), and the two cells are aligned by the potential at the atoms farthest from the cores. A charge counts only where our own test finds its carriers bound to the defect, and not spread through the cell or along a core. A carrier that only a hybrid's own relaxation would trap is missed.", "search": "At the core the learned potential PET-MAD made 60 relaxations, from unlike sites and from random leaps. At each charge of the main search another learned potential relaxed 40 starts. DFT relaxed 13 structures: the lowest of those and some sites picked for their strain or bonding, and at other charges its own lowest and some with a bond opened. The perfect crystal was searched likewise, with 14 in DFT.", "known_errors": "This kind of calculation missed its small check against measurements. In Si, r²SCAN binds neutral O 44% and neutral B 90% more strongly than measured, and neutral Au 53% more weakly, though measurements average over sites. A weaker check of sites, mostly against images of nitride alloys, passed with 9 of 10: in eight cases in GaN, AlN and diamond (four from one experiment) r²SCAN puts the solute on the observed side of the core, as its size alone would, and in GaN it picks the dislocation that gathers more Al, but not the one that gathers more Mg. Binding energies in other hosts, and the charge levels, are unchecked. In 15 repeats, a cell with 1.8 times the atoms changed r²SCAN's binding by 0.025 eV (3%) on average, and by up to 0.08 eV (20%) for a charged dopant in GaAs. In 5, a longer line changed it by 0.016 eV (1%) on average. In 29 random cases, two searches from different seeds, one twice as wide and neither with exchanges of atoms, gave main values within 0.05 eV in 25. For a vacancy and an interstitial in SiC they differed by 0.6 and 0.7 eV (19 and 66%). In 6 cases the energy at some charge differed by over 0.1 eV, so the other charges and the levels are less sure. On 67 bindings in 14 semiconductors, r²SCAN in VASP differed by 0.024 eV (2%) on average, and at most by 0.18 eV (43%), for Cu in InP. That leaves out five in which VASP ended in another spin state, and those in which it gave no value. In 58 tests of r²SCAN, PBEsol and RPBE on small cells, these settings gave forces within 0.5% of those at 600 eV with the default cores.", "charge": {"at_the_core": 0, "in_the_perfect_crystal": 2}, "binding_energy_eV": {"r²SCAN": 4.57, "HSE06": 4.33, "dielectric-dependent r²SCAN hybrid": 4.54}, "agreement": "All find attraction. They span 0.24 eV, or 5% of their mean size.", "by_charge": {"+2": {"r²SCAN at the core": "changes the other dislocation's bonds, probably by passing carriers to it", "r²SCAN in the perfect crystal": "4 Ga at 2.09–2.43 Å, 0.0 μB"}, "+1": {"r²SCAN at the core": "leaves holes in a band", "r²SCAN in the perfect crystal": "2 Ga at 1.76–1.79 Å, 1.0 μB"}, "0": {"r²SCAN at the core": "1 N at 1.02 Å, 0.0 μB", "r²SCAN in the perfect crystal": "2 Ga at 1.67 Å, 0.0 μB", "binding_eV": {"r²SCAN": 5.52, "HSE06": 5.62}}, "−2": {"r²SCAN at the core": "leaves electrons in a band", "r²SCAN in the perfect crystal": "leaves electrons in a band"}}, "charge_levels": {"about": "Transitions between the charges that count, in eV above the perfect crystal's valence edge, so with no shallow, hydrogen-like ones. HSE06 has only the charges that r²SCAN makes stable in or near its gap, at the core or in the crystal. The core's are given only within the window in which the clean core stays neutral, as judged by the clean array's bands and by opening a bond to trap two carriers, with like trials of one.", "r²SCAN": {"crystal's_gap": 2.37, "in_the_perfect_crystal": {"+2/0": 1.68}, "window": [1.14, 1.99], "at_the_core": "none found", "binding_eV_with_the_Fermi_level_at_the_window's_ends": [4.43, 5.52]}, "HSE06": {"crystal's_gap": 3.21, "in_the_perfect_crystal": {"+2/0": 2.28}, "window": [1.6, 2.8], "at_the_core": "none found", "binding_eV_with_the_Fermi_level_at_the_window's_ends": [4.26, 5.62]}}, "by_place": {"about": "r²SCAN's binding at each unlike place that it relaxed, with the charge 0 there and in the perfect crystal.", "columns": ["x from the core's middle (Å)", "y", "the clean site's volume (% over the crystal's)", "nearest atoms", "binding (eV)"], "rows": [[0.4, 0.2, -3.5, "1 N at 1.02 Å", 5.52], [-1.4, -0.2, -3.5, "2 Ga at 1.73–1.74 Å", 4.44], [-0.9, 3.4, 18.4, "1 Ga at 1.58 Å", 1.16], [0.1, -3.4, -8.0, "2 Ga at 1.55–1.80 Å", 0.73], [-12.6, 1.3, -0.3, "2 Ga at 1.68–1.70 Å", -0.04, "between the dislocations"]]}, "structures_in_r²SCAN": {"about": "Of the main states. Atoms are given in Å from the guest, with z along the line, and at the core y normal to {1-100}. The crystal's nearest neighbours are 1.95 Å apart. A Löwdin charge depends on its basis, and suits only a comparison of the two places.", "clean_core": {"period_ang": 5.18, "in_5.18_ang_of_line": {"rings_of_3_4_5_or_7_atoms": {"4": 1, "5": 2, "7": 2}, "atoms_without_their_four_usual_neighbours": {"Ga bonded to 1 Ga and 3 N": 2, "N bonded to 3 Ga and 1 N": 2}}, "shortest_and_longest_bonds_ang": {"Ga–N": [1.87, 2.1], "Ga–Ga": [2.23, 2.23], "N–N": [1.57, 1.57]}, "least_and_greatest_bond_angle_deg": [81, 135]}, "at_the_core": {"ang_from_the_core's_middle": 0.4, "side": "level with its middle", "clean_site's_Voronoi_volume_percent_over_the_crystal's": -3.5, "clean_site's_neighbours": {"Ga": 3, "N": 1}, "electron's_potential_energy_at_the_clean_site_over_the_far_atoms'_eV": -0.88, "nearest_atoms": "1 N at 1.02 Å", "ang_off_its_site": 1.18, "host_atoms_that_moved_over_0.3_bonds": 0, "Lowdin_charge_e": 0.29, "moment_added_to_the_cell_muB": 0.0, "atoms": ["H 0.00 0.00 0.00", "N 0.94 -0.28 -0.28", "Ga 0.79 -0.23 -2.23", "Ga 1.12 -2.07 0.35", "Ga 2.15 1.01 0.35", "Ga -1.79 -1.90 0.26", "Ga -2.60 0.73 0.24", "Ga -1.49 -0.25 -2.32", "Ga 0.82 -0.19 2.80", "N -0.35 -3.02 -0.37", "Ga -1.43 -0.21 2.79", "N 1.58 2.79 -0.29", "N 1.15 -2.03 2.25", "N 2.18 1.02 2.28", "N -2.13 2.64 -0.31", "N -1.77 -2.03 2.20", "Ga -0.30 3.47 0.32"]}, "in_the_perfect_crystal": {"nearest_atoms": "4 Ga at 2.09–2.43 Å", "ang_off_its_site": 0.17, "host_atoms_that_moved_over_0.3_bonds": 0, "Lowdin_charge_e": -0.15, "moment_added_to_the_cell_muB": 0.0, "charge_correction_eV": 0.23, "atoms": ["H 0.00 0.00 0.00", "Ga 0.00 -2.01 0.55", "Ga 1.74 1.01 0.55", "Ga -1.75 1.01 0.55", "Ga 0.00 0.00 -2.43", "N 0.00 -1.83 2.45", "N 1.59 0.92 2.45", "N -1.59 0.92 2.45", "Ga 0.00 0.00 3.08", "N 1.59 -2.74 -0.16", "N 3.17 -0.01 -0.16", "N -1.59 -2.74 -0.16", "N 1.58 2.75 -0.16", "N -3.17 -0.01 -0.16", "N -1.58 2.75 -0.16", "N 0.00 -1.85 -2.75", "N 1.60 0.93 -2.75", "N -1.60 0.93 -2.75"]}}, "run_times": ["r²SCAN relaxation of the host alone in the dipole's cell, with a search for lower electronic states, in our DFT code (680 atoms): 716 s on 32 vCPUs (AMD EPYC).", "a search of a defect's sites and shapes, with the learned potential PET-MAD, 2 runs (672 to 680 atoms): 378 to 499 s each on 16 vCPUs (AMD EPYC).", "r²SCAN relaxation of the defect in the dipole's cell, with a search for lower electronic states, in our DFT code, 10 runs (680 atoms): 774 to 7,327 s each on 32 vCPUs (AMD EPYC).", "relaxations with a learned potential, and not DFT, 8 runs (672 to 680 atoms): 7 to 42 s each on one shared H100.", "r²SCAN relaxation of the defect in the dipole's cell, with a search for lower electronic states, in our DFT code, 3 runs (680 atoms): 314 to 433 s each on one H100.", "HSE06 single point of the defect in the dipole's cell, with a search for lower electronic states, in our DFT code (680 atoms): 91 s on one H100.", "HSE06 single point of the host alone in the dipole's cell, with a search for lower electronic states, in our DFT code (680 atoms): 82 s on one H200.", "r²SCAN relaxation of carriers that the clean core traps, in the dipole's cell, with a search for lower electronic states, in our DFT code, 8 runs (680 atoms): 849 to 7,930 s each on 32 vCPUs (AMD EPYC, Intel Xeon).", "HSE06 single point of carriers that the clean core traps, in the dipole's cell, with a search for lower electronic states, in our DFT code (680 atoms): 81 s on one H200.", "HSE06 single point of carriers that the clean core traps, in the dipole's cell, with a search for lower electronic states, in our DFT code, which lacked memory, which ended unfinished, 2 runs: 1,115 to 1,373 s each on 60 vCPUs (Intel Xeon).", "HSE06 single point of carriers that the clean core traps, in the dipole's cell, with a search for lower electronic states, in our DFT code (680 atoms): 106 s on one H100.", "HSE06 single point of carriers that the clean core traps, in the dipole's cell, with a search for lower electronic states, in our DFT code (680 atoms): 3,462 s on 32 vCPUs (Intel Xeon).", "dielectric-dependent r²SCAN hybrid single point of the defect in the dipole's cell, with a search for lower electronic states, in our DFT code (680 atoms): 111 s on one H100.", "dielectric-dependent r²SCAN hybrid single point of the host alone in the dipole's cell, with a search for lower electronic states, in our DFT code (680 atoms): 101 s on one H200.", "r²SCAN relaxation of the host alone in the perfect supercell, with a search for lower electronic states, in our DFT code (672 atoms): 531 s on 32 vCPUs (AMD EPYC).", "r²SCAN relaxation of the defect in the perfect supercell, with a search for lower electronic states, in our DFT code, 14 runs (672 atoms): 660 to 3,675 s each on 32 vCPUs (AMD EPYC).", "HSE06 single point of the defect in the perfect supercell, with a search for lower electronic states, in our DFT code, 2 runs (672 atoms): 82 to 84 s each on one H100.", "HSE06 single point of the host alone in the perfect supercell, with a search for lower electronic states, in our DFT code (672 atoms): 81 s on one H100.", "dielectric-dependent r²SCAN hybrid single point of the defect in the perfect supercell, with a search for lower electronic states, in our DFT code (672 atoms): 108 s on one H100.", "dielectric-dependent r²SCAN hybrid single point of the host alone in the perfect supercell, with a search for lower electronic states, in our DFT code (672 atoms): 99 s on one H200."]}